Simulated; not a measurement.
{"formula": "FeNi5Al6", "space_group": "Cmmm", "property": "Bader charges", "method": {"name": "r²SCAN, with Bader's analysis of the density", "program": "our DFT code", "known_error": "In our tests on over 100 crystals, our DFT code's and VASP's mean charges of an element differed by 0.01 e in the median, and by about 0.3 e at most, in perchlorates, where our DFT code's match a calculation with all the electrons."}, "notes": ["Sites are numbered by element in the order of the structure's list, and are given only where an element's atoms differ by 0.05 e or more.", "A Bader charge is not an oxidation state: in a salt it's usually smaller, and in an alloy it also counts how the atoms share the space.", "Our own script averages the atoms' charges, and gives any maximum of the density on a bond between two like atoms of a non-metal or metalloid to those atoms.", "Electrons between the atoms, as in an electride, count as an atom's unless the density has a maximum there.", "The remaining notes are on the crystal's structure and ground state.", "r²SCAN puts the magnetic metals Cr, Fe and Co too low in energy beside many of their compounds, so one that has been made can seem unstable, most of all where that element is among its competing phases.", "r²SCAN can give a metal moments that are too large, or that the real one lacks, and can choose the wrong order."], "structure": {"cell": {"a": 4.042, "b": 12.132, "c": 5.767}, "sites": [["Fe", "2a", 0, 0, 0], ["Ni", "2d", 0, 0, 0.5], ["Ni", "4i", 0, 0.3308, 0], ["Ni", "4j", 0, 0.3306, 0.5], ["Al", "4l", 0, 0.5, 0.2491], ["Al", "8n", 0, 0.1653, 0.2496]], "relaxed_in": "r²SCAN", "starting_structure": "a calculated one from the Alexandria database"}, "values": {"mean_charges_e": {"Fe": -2.03, "Ni": -1.83, "Al": 1.86}, "charges_of_unlike_sites_e": {"Ni1": -1.93, "Ni2": -1.82, "Ni3": -1.77}, "mean_basin_volumes_Å3": {"Fe": 18.7, "Ni": 17.6, "Al": 5.8}}, "ground_state": {"method": "r²SCAN", "program": "our DFT code", "energy_above_hull_meV_per_atom": 10, "magnetic_order": "ferromagnetic"}, "run_times": {"this_property": ["Our DFT code, r²SCAN single point with Bader charges (12 atoms, 576 k-points, spin-polarised): 66 s on 16 vCPUs (AMD EPYC)."]}}